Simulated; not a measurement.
{"formula": "TbPtSb", "space_group": "F-43m", "property": "point defect", "of": {"defect": "Se on Sb's site"}, "method": {"name": "DD-RSH-CAM supercell at one k-point, with the atoms held where r²SCAN left them after a search in PBEsol, and corrected for its size", "program": "VASP 6.6.1, with our DFT code for the band gap and the permittivities, and pydefect 0.10.1 for the correction", "known_error": "Seventeen donors' levels were 0.19 eV from measured ones on average, but the six deeper than 0.1 eV were 0.4 off and the worst 1.7."}, "notes": ["Charges from +1 to −1 were calculated, in a supercell of 48 atoms whose images lie 11.4 Å apart. There, at one mean-value k-point, away from Γ, VASP relaxed eleven defect structures with PBEsol, and then, with r²SCAN, the best at each charge that the defect held. A relaxation stops, often at its first step in the second functional, once it is predicted to gain under 4 meV more in the first or 8 meV in the second, and that gain is counted. One that runs out of steps may have up to 50 meV left. The size correction (after Kumagai and Oba) uses a static permittivity of 19.3. Across a direct gap of only 0.47 eV that permittivity may be too large, and so the correction too small.", "Only the nearest neighbours are listed, so longer bonds may be left out.", "The remaining notes are on the crystal's structure and ground state.", "Tb is calculated as trivalent, with its 4f electrons held in the core, so their moment and levels are left out. Its PAW file is pslibrary's, regenerated with an added f projector that was set by agreement with VASP.", "The ground state's band edges weren't searched for again with spin–orbit coupling, so its gap with that may be too wide. The ground state's two gaps alone don't show whether spin–orbit coupling has inverted the bands.", "With spin–orbit coupling a gap in r²SCAN is usually too narrow, unless the bands are inverted, so it needn't be nearer the real one than the gap without.", "The ground state's values with spin–orbit coupling are our DFT code's without it, plus the changes that VASP finds in r²SCAN, since our DFT code can't add it with our PAW files that hold 4f electrons in the core."], "caution": "Some of these results are doubtful; see the notes after them.", "values": {"host_band_gap_eV": 0.69}, "structure": {"cell": {"a": 6.59}, "sites": [["Tb", "4a", 0, 0, 0], ["Pt", "4c", 0.25, 0.25, 0.25], ["Sb", "4b", 0.5, 0.5, 0.5]], "relaxed_in": "r²SCAN", "starting_structure": "a calculated one from the Materials Project"}, "ground_state": {"method": "r²SCAN", "program": "our DFT code", "energy_above_hull_meV_per_atom": 0, "magnetic_order_without_4f_moments": "none"}, "notes_on_the_results": {"notes": ["VASP then ran DD-RSH-CAM on three of the defect's structures and on the perfect cell, with the atoms held. Those are the states that were stable in r²SCAN or might become so, and the hybrid hasn't tested any other charge. The valence-band top is the perfect cell's highest level, moved by r²SCAN's step from its k-point to the true top, and the gap of 0.7 eV is DD-RSH-CAM's by our DFT code. These values leave out spin–orbit coupling, which narrows the ground state's gap by 0.24 eV. The 4f electrons of Tb are held in the core, so any band edge, level or trapping that they would bring is left out. DD-RSH-CAM's share of exact exchange falls from 100% at short range to 6% at long range, which is the inverse of the crystal's electronic permittivity, and is half way between at 0.4 Å. Where a band edge is made of d levels whose shell isn't full, DD-RSH-CAM's gap can be far too wide: by 1 to 3 eV in the monoxides from MnO to NiO (Liu et al., 2020, J. Phys.: Condens. Matter 32, 015502). In our tests it is 0.7 eV too wide in TiO₂, whose shell is empty, and in LiCoO₂, whose cobalt has no moment, it is 6.5 eV where HSE06 gives 4.2.", "A carrier is widely spread in the hybrid. In so small a cell its exchange with itself and the size correction then make its level too deep, so that isn't settled.", "A charge of −1 isn't counted, since its last carriers are probably the band's own, which only so small a cell holds near the defect.", "As the Fermi level rises through the gap, the defect's charge seems to go from +1 to −1. (+1/−1) isn't settled, and came out 0.63 eV above the valence-band top and 0.05 eV below the conduction-band bottom. It takes more than one electron at once, but there the charge 0 lies 0.05 eV higher by a hydrogen-like estimate, so near that a negative U isn't shown.", "Counting from the valence-band top, the study from r²SCAN's energies, in HSE06's gap of 0.8 eV, has (+1/0) shallow, under 0.01 eV from the conduction-band bottom by a hydrogen-like model.", "At a charge of +1, it has 4 Pt at 2.99 Å and 6 Tb at 3.25 Å, where Sb had 4 Pt at 2.85 Å and 6 Tb at 3.29 Å. At a charge of −1, it has 4 Pt at 2.92 to 3.34 Å and 6 Tb at 3.06 to 3.39 Å, where Sb had 4 Pt at 2.85 Å and 6 Tb at 3.29 Å, and lies 0.3 Å off the site.", "In DD-RSH-CAM some of the charge is in a band at a charge of 0, so that state is left out.", "At a charge of −1 a carrier has a wide orbital, which in so small a cell gains up to 0.10 eV too much by exchange with itself, so it may be bound that much less.", "At a charge of −1 the extra electrons spread widely from each of the search's usual starting structures that settled in PBEsol, whose conduction band lies too low. So four distorted starting structures were relaxed again at a k-point where that band lies 0.45 eV higher. The lowest structure that kept those electrons localised gave no such state back at the usual k-point, with its atoms held. A DX centre isn't ruled out.", "These further numbers aren't settled. A state at a charge of 0 isn't counted, since some of the charge is in a band. If it is counted, then by DD-RSH-CAM's own states, at +1, 0 and −1, (+1/0) lies 0.15 eV below the conduction-band bottom. The energy of so spread an electron depends on the cell. At its one k-point, the perfect crystal's lowest empty level lies 0.09 eV above the conduction-band bottom, and the electron gains up to 0.10 eV by exchange with itself.", "The remaining notes are on the crystal's structure and ground state.", "Without spin–orbit coupling, a narrow gap in r²SCAN of a compound of Sb, Te, Hg or Tl can be too wide as well as too narrow."]}, "run_times": {"this_property": ["Our DFT code, r²SCAN DFPT permittivity and Born charges with their ground state (3 atoms, 8×8×8 k-mesh, 10×10×10 non-uniform k-mesh for the field's response in a reduced basis): 86 s on 4 vCPUs (AMD EPYC).", "Our DFT code, RPA@r²SCAN dielectric matrix at one q-point with its ground state (3 atoms, 2×2×2 k-mesh, 642 empty bands, 150 eV screening cutoff): 7 s on 4 vCPUs (Intel Xeon).", "Our DFT code, DD-RSH-CAM single point (3 atoms, 6×6×6 k-mesh): 18 s on 16 vCPUs (Intel Xeon).", "Our DFT code, r²SCAN single point (3 atoms, 5×5×5 k-mesh): 4 s on 4 vCPUs (Intel Xeon).", "Our DFT code, HSE06 single point (3 atoms, 6×6×6 k-mesh): 20 s on 16 vCPUs (Intel Xeon).", "Our DFT code, r²SCAN single point with band energies (3 atoms, 7×7×7 k-mesh, bands at 4 k-points): 6 s on 4 vCPUs (Intel Xeon).", "Our DFT code, r²SCAN DFPT Γ-point phonons, permittivity and Born charges with their ground state (3 atoms, 8×8×8 k-mesh, 10×10×10 non-uniform k-mesh for the field's response in a reduced basis): 2.0 min on 4 vCPUs (AMD EPYC).", "pydefect, finite-size charge corrections, 13 runs: 2 s each on 4 vCPUs (AMD EPYC), summing to 26 s.", "Its runs, timed or not, include those on the perfect crystal, and the semilocal search for the defect's structures."]}}